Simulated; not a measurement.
{"formula": "ErSi", "space_group": "Cmcm", "property": "relaxed structure and ground state", "method": {"name": "vdW-DF2", "program": "VASP 6.6.1", "in_general": "The crystal is relaxed with density functional theory in VASP, a plane-wave PAW code, using vdW-DF2, a nonlocal van der Waals functional, with spin. DFT starts from a learned potential's guess (PET-MAD or PET-OMat) where that lies near the starting structure, and from the starting structure too where the guess goes far. A few collinear magnetic orders are tried wherever a moment survives, and the relaxation keeps the starting symmetry unless such an order lowers it. All this is at 0 K, for perfectly ordered crystals, without zero-point energy, spin–orbit coupling or a Hubbard U. VASP gives the energies, forces and stresses, and our own optimiser moves the atoms and the cell, with the stress corrected for the finite cutoff.", "caveats": ["Holding 4f in the core can leave false steps in formation energy against La and Lu, which keep it in the valence. We haven't measured them in vdW-DF2. A frozen 4f shell overstates the lanthanides' contraction. In our r²SCAN tests against measured cells, insulators' volumes were typically 2% too large with Pr or Nd and 1 to 2% too small with Dy to Tm, against 0.5% too large with Y, La or Lu.", "Our PAW files hold the 4f electrons of Er in the core, as those of a trivalent ion, so its 4f moments and levels are left out unless a method treats that shell by name."]}, "notes": ["Er is calculated as trivalent, with its 4f electrons held in the core, so their moment and levels are left out.", "Holding 4f in the core can leave false steps in formation energy against La and Lu, which keep it in the valence. We haven't measured them in vdW-DF2. A frozen 4f shell overstates the lanthanides' contraction. In our r²SCAN tests against measured cells, insulators' volumes were typically 2% too large with Pr or Nd and 1 to 2% too small with Dy to Tm, against 0.5% too large with Y, La or Lu."], "structure": {"cell": {"a": 4.308, "b": 10.599, "c": 3.872}, "sites": [["Er", "4c", 0, 0.1404, 0.25], ["Si", "4c", 0, 0.4207, 0.25]], "relaxed_in": "vdW-DF2", "starting_structure": "a measured one from the Crystallography Open Database", "before_relaxation": {"space_group": "Cmcm", "cell": {"a": 4.195, "b": 10.353, "c": 3.779}, "sites": [["Er", "4c", 0, 0.142, 0.25], ["Si", "4c", 0, 0.413, 0.25]]}}, "values": {"volume_Å3_per_atom": 22.1, "density_g_per_cm3": 7.34, "formation_energy_eV_per_atom": -0.587, "band_gap_eV": 0.0, "magnetic_order_without_4f_moments": "none"}, "measured": ["Measured at an unlisted temperature: a = 4.195 Å, b = 10.353 Å and c = 3.779 Å (Thuéry et al., Journal of Magnetism and Magnetic Materials 109, 197, 1992; COD 1528129). The relaxed volume is 7.7% larger. In the measured cell, the relaxed fractional coordinates put every atom within 0.08 Å of its measured place."], "notes_on_the_results": {"notes": ["Relaxed ErSi: space group Cmcm, 4 atoms in the primitive cell, 22.10 Å³ per atom, 7.34 g/cm³", "Neighbours: Er has 7 Si (5 at 2.97 and 2 at 3.17 Å) and 6 Er (2 at 3.55 and 4 at 3.71 Å). Si has 2 Si at 2.56 Å (98° apart) and 7 Er (5 at 2.97 and 2 at 3.17 Å).", "Formation energy: −0.587 eV per atom, from hcp Er (space group P6_3/mmc) and Si (space group Fd-3m).", "Magnetism: no moments. No lower state came from starting with parallel spins. Er's 4f moment is left out, since its 4f electrons are held in the core.", "Band gap (vdW-DF2): none, so it is a metal. The density of states at the Fermi level, averaged over about 0.1 eV, is 0.51 per eV per atom."]}, "run_times": {"this_calculation": ["VASP, vdW-DF2 single point, 3 runs (4 atoms, light settings): from 19 s (256 k-points) to 38 s (256 k-points, spin-polarised) on 16 vCPUs (AMD EPYC), summing to 84 s.", "The learned potential PET-OMat, finite-difference Hessian to precondition DFT's relaxation, 2 runs (4 atoms): 9 to 10 s each on 4 vCPUs (AMD EPYC).", "VASP, vdW-DF2 relaxation, 2 runs (4 atoms): 64 s (200 k-points, 4 steps) and 2.8 min (1,200 k-points, 3 steps) on 16 vCPUs (AMD EPYC).", "VASP, vdW-DF2 single point with band energies (4 atoms, 480 k-points, bands at 219 k-points): 47 s on 16 vCPUs (AMD EPYC).", "Together these used 98 vCPU-minutes."]}}